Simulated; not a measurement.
{"formula": "CuPtO4", "space_group": "I4_1md", "property": "magnetic ground state among collinear orders", "method": {"name": "r²SCAN", "program": "dft", "known_error": "On oxides and halides that come out as metals without a U in our tests, it told rightly whether a magnet has a net moment or is an antiferromagnet in 25 of 44, and gave moments to 32 of 38 that have no magnetic order. Its competing phases and elements may have used any of our builds. Put on one zero, their energies agreed within 0.13 meV per atom in nine of ten, but about one magnetic run in fifty ended in another state."}, "notes": ["The moments are spins alone, and a site's is that within a sphere whose radius is about 0.4 of its atom's shortest bond.", "A label such as O1 counts that element's sites, in the structure's order.", "The values with spin–orbit coupling rest on a further run, with no atom moved and the spins started along c. All the others leave it out.", "Without a U, r²SCAN can turn an insulating oxide or halide with moments into a metal.", "The magnetic orders were compared without spin–orbit coupling, which is strong on Pt, and can change which is lowest.", "r²SCAN can give a metal moments that are too large, or that the real one lacks, and can choose the wrong order."], "caution": "Some of these results are doubtful; see the notes after them.", "structure": {"cell": {"a": 6.315, "c": 6.17}, "sites": [["Cu", "4a", 0, 0, 0], ["Pt", "4a", 0, 0, 0.4862], ["O", "8b", 0, 0.1933, 0.7411], ["O", "8b", 0, 0.1949, 0.239]], "relaxed_in": "r²SCAN", "starting_structure": "a calculated one from the Alexandria database"}, "values": {"magnetic_order": "ferrimagnetic", "kind_of_order_is_decided_in_this_method": true, "net_moment_μB_per_formula_unit": 1.0, "magnetisation_T": 0.19, "site_moments_μB": {"Cu": [0.83, -0.83], "Pt": 0.29, "O1": [0.26, 0.13], "O2": [0.16, 0.03]}, "spin_polarisation_at_fermi_level_percent": -69, "with_spin_orbit": {"sizes_of_spin_moments_μB": {"Cu": 0.82, "Pt": 0.26, "O": {"from": 0.02, "to": 0.24}}, "net_spin_moment_μB_per_formula_unit": 0.88}, "without_it_on_the_same_k_points": {"sizes_of_spin_moments_μB": {"Cu": 0.82, "Pt": 0.3, "O": {"from": 0.03, "to": 0.26}}, "net_spin_moment_μB_per_formula_unit": 1.0}, "list_of_orders": [{"order": "the ground state's order (spins opposed in half of the Cu–Pt pairs at 3.02 Å, half at 3.19 Å, half at 3.47 Å and all of the Cu–Cu pairs at 3.51 Å)", "energy_meV_per_magnetic_atom": -113}, {"order": "spins opposed in all of the Cu–Cu pairs at 3.51 Å (0.1 μB on Pt)", "energy_meV_per_magnetic_atom": -91}, {"order": "spins opposed in half of the Cu–Pt pairs at 3.02 Å, half at 3.19 Å, 1/4 at 3.47 Å and 3/4 of the Cu–Cu pairs at 3.51 Å", "energy_meV_per_magnetic_atom": -58}, {"order": "parallel spins (0.5 μB on Cu)", "energy_meV_per_magnetic_atom": 0}, {"order": "spins opposed in all of the Cu–Pt pairs at 3.02 Å, all at 3.19 Å, half at 3.47 Å and half of the Cu–Cu pairs at 3.51 Å (0.2 μB on Pt)", "energy_meV_per_magnetic_atom": 9.7}]}, "ground_state": {"method": "r²SCAN", "program": "dft", "energy_above_hull_meV_per_atom": 61}, "notes_on_the_results": {"notes": ["By their coarse meshes of k-points, the list's energies can be several meV off.", "The polarisation is averaged over about 0.1 eV, and is negative since it favours the minority spin.", "Spins are opposed in all of the Cu–Cu pairs at 3.51 Å.", "This is the lowest state found from 12 collinear starts. The list's distances and energies, per Cu, are from rougher runs with fewer k-points, on the structure relaxed from parallel spins. With the two compared states relaxed and with the full k-points, this state lies 119 meV per Cu below parallel spins. The list leaves out further states, from −36 up.", "The majority spin has a gap of 0.16 eV, with the Fermi level within 0.05 eV of its lower edge.", "Spin–orbit coupling takes the ground state's density of states at the Fermi level from 0.18 to 0.23 per eV per atom."]}}